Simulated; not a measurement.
{"series": "A molecule breaks one of a surface atom's bonds (the proton's relay: none; the surface: Si(100)-(2×1), with one H on each dimer atom; the site: 1; the bond: to *Ge (a back bond); the atom's end groups: H; the atom's bonds to the solid: 3; the atom's replaced neighbours: 2 Ge)", "what_changes": "the etchant", "about": "These values are gathered from the members' own records, and the series may have further members that aren't given here. A pair of members is compared in the methods that have both. The methods disagree on it if two put it in opposite orders, each by more than any stated margin, and it's otherwise too close to tell if one is within that margin. Signs are counted likewise. A percentage is null where the mean size is within the margin. Agreement between methods doesn't show that they're right.", "quantities": [{"quantity": "the reaction energy, in eV", "methods_and_checks": [{"for": ["F₂", "HCl"], "about": "Plane-wave PAW DFT on slabs in the DFT code, with no zero-point terms. A learned potential proposed the structures, r²SCAN+rVV10 converged them, and any other method is a single point on those. Where 17 saddles from the same search were set against experiments, mostly for small molecules on silicon and metals, r²SCAN+rVV10's energy from the gas was off by 0.38 eV on average (70% of their mean size), and too low in 16. Against seven measured activation energies of eliminations from silanes, halodisilanes and germanes in the gas, r²SCAN+rVV10 with zero-point terms was off by 0.18 eV on average (8%), and missed our mark on the changes between like reactions (0.28 eV off, or about 100% of their mean size). On those molecules ωB97M-V (7%) and CCSD(T) (5%) met our marks. The highest step of one atom's removal didn't predict the measured activation energies of eight whole etches of Si and SiO₂, and missed our mark. Three of those, all by halogens or their atoms, had a stage for which no path to a stable product was found, and the other five were off by 0.8 eV on average (about 80%). RPBE has no dispersion term, so can put a state that dispersion binds, as it does a large adsorbed molecule, far too high. The methods' agreement is therefore also counted without it."}, {"for": ["H₂O₂"], "about": "Plane-wave PAW DFT on slabs in the DFT code, with no zero-point terms. A learned potential proposed the structures, r²SCAN+rVV10 converged them, and any other method is a single point on those. Where 17 saddles from the same search were set against experiments, mostly for small molecules on silicon and metals, r²SCAN+rVV10's energy from the gas was off by 0.38 eV on average (70% of their mean size), and too low in 16. Against seven measured activation energies of eliminations from silanes, halodisilanes and germanes in the gas, r²SCAN+rVV10 with zero-point terms was off by 0.18 eV on average (8%), and missed our mark on the changes between like reactions (0.28 eV off, or about 100% of their mean size). On those molecules ωB97M-V (7%) and CCSD(T) (5%) met our marks. The highest step of one atom's removal didn't predict the measured activation energies of eight whole etches of Si and SiO₂, and missed our mark. Three of those, all by halogens or their atoms, had a stage for which no path to a stable product was found, and the other five were off by 0.8 eV on average (about 80%). RPBE has no dispersion term, so can put a state that dispersion binds, as it does a large adsorbed molecule, far too high. The methods' agreement is therefore also counted without it. A value “on a cluster” is a hybrid's on the slab, corrected to the named method on a cluster that is cut from it, and so isn't independent of that hybrid's."}], "members": [{"member": "F₂", "note": "Its own record lists a doubt. A search for the etchant's first reaction there has a record of its own.", "r²SCAN+rVV10": -6.27, "HSE06-D3(BJ)": -6.03, "rev-vdW-DF2": -5.98, "RPBE": -5.43, "ωB97M-V": -6.33}, {"member": "HCl", "note": "Its own record lists a doubt. It's to the lowest product found. The first search's product gives -0.12 eV in r²SCAN+rVV10. ", "r²SCAN+rVV10": -0.17, "HSE06-D3(BJ)": -0.14, "rev-vdW-DF2": -0.15, "RPBE": 0.27, "ωB97M-V": -0.19}, {"member": "H₂O₂", "note": "Its own record lists a doubt. A search for the etchant's first reaction there has a record of its own. It's to the lowest product found. The path's own is -3.49 eV in r²SCAN+rVV10.", "r²SCAN+rVV10": -3.73, "CCSD(T) on a cluster": -3.67, "HSE06-D3(BJ)": -3.54, "rev-vdW-DF2": -3.46, "RPBE": -2.79, "ωB97M-V on a cluster": -3.77}], "agreement": {"margin": 0.03, "all methods but RPBE and CCSD(T) on a cluster and ωB97M-V on a cluster": {"on_each_member's_sign": {"agree": 3, "disagree": 0}, "on_each_pair's_order": {"agree": 3, "disagree": 0}}, "all methods": {"on_each_member's_sign": {"agree": 2, "disagree": 1}, "on_each_pair's_order": {"agree": 3, "disagree": 0}}, "HSE06-D3(BJ) against r²SCAN+rVV10": {"on_each_member's_sign": {"agree": 3, "disagree": 0}, "on_each_pair's_order": {"agree": 3, "disagree": 0}, "mean_difference": 0.153, "mean_absolute_difference_as_percent_of_the_mean_size": 4.5, "mean_absolute_difference_in_changes_between_members_as_percent_of_their_mean_size": 3.4}, "rev-vdW-DF2 against r²SCAN+rVV10": {"on_each_member's_sign": {"agree": 3, "disagree": 0}, "on_each_pair's_order": {"agree": 3, "disagree": 0}, "mean_difference": 0.193, "mean_absolute_difference_as_percent_of_the_mean_size": 5.7, "mean_absolute_difference_in_changes_between_members_as_percent_of_their_mean_size": 4.4}, "ωB97M-V against r²SCAN+rVV10": {"on_each_member's_sign": {"agree": 2, "disagree": 0}, "on_each_pair's_order": {"agree": 1, "disagree": 0}, "mean_difference": -0.04, "mean_absolute_difference_as_percent_of_the_mean_size": 1.2, "mean_absolute_difference_in_changes_between_members_as_percent_of_their_mean_size": 0.7}, "RPBE against r²SCAN+rVV10": {"on_each_member's_sign": {"agree": 2, "disagree": 1}, "on_each_pair's_order": {"agree": 3, "disagree": 0}, "mean_difference": 0.74, "mean_absolute_difference_as_percent_of_the_mean_size": 21.8, "mean_absolute_difference_in_changes_between_members_as_percent_of_their_mean_size": 8.2}}}, {"quantity": "the adsorption energy, in eV", "methods_and_checks": [{"for": ["HCl"], "about": "Plane-wave PAW DFT on slabs in the DFT code, with no zero-point terms. A learned potential proposed the structures, r²SCAN+rVV10 converged them, and any other method is a single point on those. Where 17 saddles from the same search were set against experiments, mostly for small molecules on silicon and metals, r²SCAN+rVV10's energy from the gas was off by 0.38 eV on average (70% of their mean size), and too low in 16. Against seven measured activation energies of eliminations from silanes, halodisilanes and germanes in the gas, r²SCAN+rVV10 with zero-point terms was off by 0.18 eV on average (8%), and missed our mark on the changes between like reactions (0.28 eV off, or about 100% of their mean size). On those molecules ωB97M-V (7%) and CCSD(T) (5%) met our marks. The highest step of one atom's removal didn't predict the measured activation energies of eight whole etches of Si and SiO₂, and missed our mark. Three of those, all by halogens or their atoms, had a stage for which no path to a stable product was found, and the other five were off by 0.8 eV on average (about 80%). RPBE has no dispersion term, so can put a state that dispersion binds, as it does a large adsorbed molecule, far too high. The methods' agreement is therefore also counted without it."}, {"for": ["H₂O₂"], "about": "Plane-wave PAW DFT on slabs in the DFT code, with no zero-point terms. A learned potential proposed the structures, r²SCAN+rVV10 converged them, and any other method is a single point on those. Where 17 saddles from the same search were set against experiments, mostly for small molecules on silicon and metals, r²SCAN+rVV10's energy from the gas was off by 0.38 eV on average (70% of their mean size), and too low in 16. Against seven measured activation energies of eliminations from silanes, halodisilanes and germanes in the gas, r²SCAN+rVV10 with zero-point terms was off by 0.18 eV on average (8%), and missed our mark on the changes between like reactions (0.28 eV off, or about 100% of their mean size). On those molecules ωB97M-V (7%) and CCSD(T) (5%) met our marks. The highest step of one atom's removal didn't predict the measured activation energies of eight whole etches of Si and SiO₂, and missed our mark. Three of those, all by halogens or their atoms, had a stage for which no path to a stable product was found, and the other five were off by 0.8 eV on average (about 80%). RPBE has no dispersion term, so can put a state that dispersion binds, as it does a large adsorbed molecule, far too high. The methods' agreement is therefore also counted without it. A value “on a cluster” is a hybrid's on the slab, corrected to the named method on a cluster that is cut from it, and so isn't independent of that hybrid's."}], "members": [{"member": "HCl", "note": "Its own record lists a doubt.", "r²SCAN+rVV10": -0.17, "HSE06-D3(BJ)": -0.22, "rev-vdW-DF2": -0.17, "RPBE": 0.14, "ωB97M-V": -0.19}, {"member": "H₂O₂", "note": "Its own record lists a doubt. A search for the etchant's first reaction there has a record of its own.", "r²SCAN+rVV10": -0.31, "CCSD(T) on a cluster": -0.25, "HSE06-D3(BJ)": -0.26, "rev-vdW-DF2": -0.27, "RPBE": 0.15, "ωB97M-V on a cluster": -0.26}], "agreement": {"margin": 0.03, "all methods but RPBE and CCSD(T) on a cluster and ωB97M-V on a cluster": {"on_each_member's_sign": {"agree": 2, "disagree": 0}, "on_each_pair's_order": {"agree": 1, "disagree": 0}}, "all methods": {"on_each_member's_sign": {"agree": 0, "disagree": 2}, "on_each_pair's_order": {"agree": 0, "disagree": 0, "too_close_to_tell": 1}}, "HSE06-D3(BJ) against r²SCAN+rVV10": {"on_each_member's_sign": {"agree": 2, "disagree": 0}, "on_each_pair's_order": {"agree": 1, "disagree": 0}, "mean_difference": 0.0, "mean_absolute_difference_as_percent_of_the_mean_size": 20.8, "mean_absolute_difference_in_changes_between_members_as_percent_of_their_mean_size": 71.4}, "rev-vdW-DF2 against r²SCAN+rVV10": {"on_each_member's_sign": {"agree": 2, "disagree": 0}, "on_each_pair's_order": {"agree": 1, "disagree": 0}, "mean_difference": 0.02, "mean_absolute_difference_as_percent_of_the_mean_size": 8.3, "mean_absolute_difference_in_changes_between_members_as_percent_of_their_mean_size": 28.6}, "RPBE against r²SCAN+rVV10": {"on_each_member's_sign": {"agree": 0, "disagree": 2}, "on_each_pair's_order": {"agree": 0, "disagree": 0, "too_close_to_tell": 1}, "mean_difference": 0.385, "mean_absolute_difference_as_percent_of_the_mean_size": 160.4, "mean_absolute_difference_in_changes_between_members_as_percent_of_their_mean_size": 107.1}}}]}